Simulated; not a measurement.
{"material": "amorphous C₆₄Si₁₉B₁₇ at 2.982 g/cm³", "nominal_atomic_percent": {"B": 17.0, "C": 64.0, "Si": 19.0}, "how_its_cells_were_made": "Learned potentials (NEPs) cooled 6 melts of about 100 atoms (starting temperature 4100 to 4600 K) at 9 to 38 K/ps, at the stated density. Of several coolings of each, the amorphous one of lowest energy was annealed by the learned potential PET-MAD. The amorphous ones were 4 from NEP89 and 2 from the NEP fitted to PBEsol. VASP, in r²SCAN+rVV10 without spin, then relaxed each glass's atoms at 0 K. Springs hindered gas molecules from forming while it was hot. The density is an input. So fast a quench leaves far more dangling bonds than a real film has, and the composition may really crystallise or unmix.", "cell": "Number 2 of 6. One cell's values scatter about the glass's.", "atoms_in_the_cell": {"B": 18, "C": 65, "Si": 19}, "structure": {"method": "A learned potential's quench, last relaxed in r²SCAN+rVV10 by our DFT code.", "cubic_cell_side_angstrom": 9.436, "positions_angstrom": {"B": [[1.23, 9.05, 7.38], [3.71, 6.98, 1.93], [4.4, 8.25, 5.48], [9.41, 1.07, 6.27], [1.9, 5.08, 7.25], [2.61, 8.55, 0.04], [5.56, 5.33, 7.55], [5.9, 0.83, 9.13], [7.11, 2.85, 0.89], [5.67, 3.32, 6.1], [0.16, 4.33, 8.86], [0.84, 3.49, 3.78], [8.79, 2.47, 0.67], [3.14, 6.97, 8.96], [8.49, 5.48, 4.18], [2.43, 6.53, 6.68], [1.43, 8.5, 1.34], [0.41, 7.91, 5.46]], "C": [[6.97, 7.93, 0.39], [1.59, 3.53, 9.16], [4.42, 8.24, 7.02], [2.31, 0.24, 8.34], [2.77, 1.55, 5.51], [8.41, 5.66, 1.38], [3.35, 5.94, 0.69], [7.36, 4.61, 3.31], [2.95, 5.33, 3.88], [6.89, 4.14, 0.04], [8.17, 6.9, 3.63], [4.95, 1.65, 8.15], [0.84, 0.53, 1.54], [8.35, 4.5, 2.27], [5.76, 4.12, 8.48], [8.77, 3.16, 1.99], [0.23, 5.58, 0.5], [8.04, 3.79, 5.94], [0.07, 8.09, 7.95], [0.94, 9.35, 5.88], [5.96, 2.31, 4.89], [2.66, 4.06, 8.22], [2.87, 4.25, 2.79], [2.33, 2.95, 3.44], [7.73, 8.13, 1.58], [9.04, 8.03, 4.08], [5.78, 8.09, 7.75], [7.86, 5.28, 5.79], [9.37, 3.66, 6.43], [2.72, 3.66, 6.81], [5.66, 2.88, 7.6], [2.0, 2.51, 6.33], [1.85, 0.5, 4.78], [6.42, 8.89, 8.87], [5.38, 4.93, 6.04], [2.53, 8.88, 3.89], [6.69, 6.65, 9.38], [5.63, 8.8, 4.73], [3.65, 6.6, 3.53], [9.04, 2.57, 3.35], [7.04, 5.48, 0.69], [5.97, 6.65, 8.18], [3.44, 2.58, 4.55], [0.34, 4.85, 7.12], [8.19, 6.94, 2.17], [7.54, 9.26, 2.47], [3.13, 8.4, 1.55], [1.6, 5.91, 4.2], [3.19, 7.69, 4.62], [8.85, 5.87, 6.67], [3.47, 7.24, 7.51], [8.89, 7.31, 6.78], [4.78, 2.2, 3.92], [3.34, 9.42, 2.67], [9.3, 1.06, 0.39], [0.52, 4.95, 4.06], [8.18, 3.41, 8.93], [5.02, 6.68, 2.86], [6.48, 0.72, 2.23], [0.63, 2.43, 6.36], [1.85, 6.98, 5.29], [7.97, 0.95, 6.83], [8.28, 9.31, 3.77], [6.2, 1.55, 1.03], [6.46, 5.93, 5.53]], "Si": [[1.54, 1.65, 9.26], [5.04, 0.46, 3.31], [1.89, 4.82, 1.22], [7.52, 3.09, 4.29], [2.57, 1.55, 2.06], [6.29, 7.15, 4.07], [8.34, 0.05, 8.48], [7.51, 2.64, 7.38], [0.81, 7.26, 9.41], [4.54, 3.49, 2.4], [1.25, 7.65, 3.14], [5.93, 5.23, 2.29], [3.67, 4.36, 5.41], [0.33, 0.94, 3.41], [4.34, 2.13, 0.54], [6.97, 0.55, 5.23], [4.11, 4.48, 9.27], [3.7, 0.66, 7.17], [7.01, 7.38, 6.62]]}}, "density": {"method": "It's an input.", "g_per_cm3": 2.98}, "pressure": {"method": "The static pressure at that density, in r²SCAN+rVV10 by our DFT code.", "known_error": "It was within 1.5 GPa of VASP's in 19 films. It depends on the quench, and isn't a prediction of a deposited film's stress.", "gpa": 7.7}, "thermal_conductivity": {"method": "Calculated by the harmonic theory of Allen and Feldman, in r²SCAN+rVV10 without spin, by our plane-wave PAW DFT code. That relaxed the cell's atoms again at its volume, to 0.003 eV/Å, and found its force constants by perturbation theory, at 500 eV and the k-point (¼, ¼, ¼). They were interpolated to 4×4×4 wavevectors. The long-ranged forces of the Born charges are left out in this cell, where the filled and empty levels at that k-point, which may be a defect's, lie within 0.5 eV, and the levels there are smeared by 0.05 eV. A mode's diffusivity sums its couplings to the others by the heat flux, and we gave that sum's delta function a Gaussian's standard deviation of 2.2 meV, which is four spacings of the lower half of the modes. The modes have Bose–Einstein statistics, and the structure is frozen at every temperature. Anharmonicity, the long free paths of sound waves, any electrons' heat and a film's interfaces are left out.", "known_error": "It failed its check, and can read far too low. For 17 films of silicon nitride, silicon and carbon at room temperature, it gave a median 0.7 of the measured value, and 0.4 to 1.0 for eight in ten. It told them apart no better than one constant does. Hydrogenated silicon came out at a third of the measured value, and a bulk diamond-like carbon at under a tenth. Three carbon films read 0.8 to 1.5 at room temperature, and 0.4 to 0.9 at 100 K.", "cautions": ["Some of these results are doubtful; see the notes after them."], "at_300_k_w_per_m_k": 1.53, "along_x_y_and_z_at_300_k_w_per_m_k": [1.37, 1.79, 1.43], "by_temperature_w_per_m_k": {"100 K": 0.479, "150 K": 0.821, "200 K": 1.11, "250 K": 1.35, "300 K": 1.53, "400 K": 1.78, "500 K": 1.93, "600 K": 2.03}, "notes_on_the_results": {"cautions": ["In this cell, halving or doubling the Gaussian changes the value at 300 K by 11%.", "In this cell, halving or doubling the Gaussian changes the value at 100 K by 31%."]}}, "run_times": ["r²SCAN+rVV10 relaxation, perturbation theory and Allen–Feldman sums in our DFT code (102 atoms): 316 s on 16 vCPUs (AMD EPYC)."]}